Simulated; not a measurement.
{"formula": "CePt3Al5", "space_group": "Pnma", "property": "altermagnetism and spin splitting", "method": {"name": "r²SCAN", "program": "dft", "known_error": "Its classing of a given order agreed with a second analysis for all 137 antiferromagnets in our tests, so it is as sure as the calculated order and structure."}, "notes": ["The values leave out spin–orbit coupling.", "The remaining notes are on the crystal's structure and ground state.", "r²SCAN leaves the 4f electron of trivalent Ce at the Fermi level, which can make an insulator a metal. A partly filled 4f shell has several states in r²SCAN, and a calculation can end in one that is up to 0.1 eV per atom above the lowest.", "r²SCAN can give a metal moments that are too large, or that the real one lacks, and can choose the wrong order."], "caution": "Some of these results are doubtful; see the notes after them.", "values": {"is_altermagnet": false, "largest_spin_moment_within_a_sphere_μB": 0.92, "best_other_order_less_best_altermagnet_meV_per_magnetic_atom": -3.9}, "structure": {"cell": {"a": 20.651, "b": 4.142, "c": 7.32}, "sites": [["Ce", "4c", 0.1401, 0.25, 0.1173], ["Pt", "4c", 0.2379, 0.25, 0.6187], ["Pt", "4c", 0.4157, 0.25, 0.9214], ["Pt", "4c", 0.4279, 0.25, 0.3377], ["Al", "4c", 0.0171, 0.25, 0.3872], ["Al", "4c", 0.1173, 0.25, 0.6443], ["Al", "4c", 0.2914, 0.25, 0.9276], ["Al", "4c", 0.2996, 0.25, 0.3126], ["Al", "4c", 0.4927, 0.25, 0.6319]], "relaxed_in": "r²SCAN", "starting_structure": "a measured one from the Crystallography Open Database"}, "ground_state": {"method": "r²SCAN", "program": "dft", "energy_above_hull_meV_per_atom": 0, "magnetic_order": "antiferromagnetic", "kind_of_order_is_decided_in_this_method": false}, "notes_on_the_results": {"notes": ["In the calculated order, spins are opposed in all of the Ce–Ce pairs at 4.14 Å. The real crystal's pattern can be another.", "It isn't an altermagnet, since a translation takes one spin's atoms to the other's, which makes the two spins' bands the same at every k-point. Of the orders that were searched, the best altermagnet lies within 4 meV per Ce of it, which is too close to rank. That compares the best order of each sort on the structure and k-points of the search's rougher runs, and so leaves out what each gains by relaxing.", "The remaining notes are on the crystal's structure and ground state.", "The magnetic order is undecided, since the lowest states are too close to rank with confidence."]}}